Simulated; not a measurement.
{"formula": "V12MnSi3", "space_group": "Pmmm", "property": "plasma frequency and Fermi velocity", "method": {"name": "r²SCAN", "program": "The DFT code and BoltzTraP2 26.3.1", "known_error": "In our tests on 28 metals, its plasma frequencies missed the measured ones by 13% in the median and were mostly too high, most of all in the magnets Fe and FeSn, at 1.7 and 2.6 times the measured."}, "notes": ["BoltzTraP2 interpolated the bands from 1160 irreducible k-points. The sums over the Fermi surface are at 300 K, without spin–orbit coupling. The plasma frequency is Drude's, unscreened. All electrons are taken to have one mean free path λ, which isn't calculated. Correlations that make electrons heavier are left out.", "These are the figures of the magnetic order that is given, and can change much with that order.", "The remaining notes are on the crystal's structure and ground state.", "r²SCAN can give a metal moments that are too large, or that the real one lacks, and can choose the wrong order."], "structure": {"cell": {"a": 4.675, "b": 4.669, "c": 9.362}, "sites": [["V", "2m", 0, 0.2524, 0], ["V", "2n", 0, 0.2471, 0.5], ["V", "2s", 0.5, 0, 0.1202], ["V", "2s", 0.5, 0, 0.3711], ["V", "4x", 0.2541, 0.5, 0.2485], ["Mn", "1f", 0.5, 0.5, 0], ["Si", "1h", 0.5, 0.5, 0.5], ["Si", "2q", 0, 0, 0.2512]], "relaxed_in": "r²SCAN", "starting_structure": "a calculated one from the Alexandria database"}, "values": {"plasma_frequency_eV": 2.24, "rms_fermi_velocity_1e5_m_per_s": 1.71, "resistivity_times_mean_free_path_1e-16_ohm_m2": 18.4, "lowest_plasma_frequency_eV": 2.18, "highest_plasma_frequency_eV": 2.28, "resistivity_times_mean_free_path_along_best_axis_1e-16_ohm_m2": 17.9, "resistivity_times_mean_free_path_along_worst_axis_1e-16_ohm_m2": 19.2, "spin_polarisation_of_current_percent": -34}, "ground_state": {"method": "r²SCAN", "program": "dft", "energy_above_hull_meV_per_atom": 14, "magnetic_order": "ferrimagnetic"}, "notes_on_the_results": {"notes": ["The plasma frequency is 2.28 eV along c, 2.25 along a and 2.18 along b, with a root mean square of 2.24.", "The resistivity times λ is 17.9 × 10⁻¹⁶ Ω m² along a, 18.2 along c and 19.2 along b, with a harmonic mean of 18.4.", "The mean plasma frequency is 1.28 eV for the majority spin and 1.84 eV for the minority spin, which add in squares. In these sums the two spins have 0.32 and 0.52 states per eV and atom, with root-mean-square velocities of 1.59 and 1.78 × 10⁵ m/s. With one relaxation time, the current's spin polarisation is 34%, in favour of the minority spin."]}, "run_times": {"this_property": ["r²SCAN single point with band energies, 9 runs (16 atoms, 448 k-points, spin-polarised): from 36 s (bands at 80 k-points) to 70 s (bands at 320 k-points) on 16 vCPUs (AMD EPYC), summing to 8.5 min.", "BoltzTraP2, band interpolation and Boltzmann transport, 4 runs (16 atoms, 29 bands): from 7 s (80 irreducible k-points) to 17 s (1,160 irreducible k-points) on 4 vCPUs, summing to 40 s.", "Together these used 2.3 vCPU-hours."]}}